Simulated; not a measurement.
{"molecule": "MnMe2", "what": "The cross section and rate for the ionisation of dimethylmanganese by electrons, with its polarisability, in the gas", "formula": "C2H6Mn", "ligands": {"Me": "methyl"}, "about": "Each species is calculated as one molecule in vacuum, in its lowest form found. Molecules are chosen to fill series, and some have never been made.", "series": ["The ions of MMe2, in the gas", "The ions of MnX2, in the gas"], "method": {"structure": "The lowest form found of the neutral, a sextet, from starts that the learned potential OrbMol-v2 proposed. It was relaxed in ωB97X-D3(BJ), in PySCF.", "cross_section": "The binary-encounter-Bethe (BEB) model of Kim and Rudd (Phys. Rev. A 50, 3954), a formula with no fitted constant, on the binding and kinetic energies of Hartree–Fock orbitals from PySCF 2.15.1. Those are in def2-TZVP. The level with the largest share (100%) of the orbital that ωB97X-D3(BJ)'s ion lacks is moved to ωB97M-V's vertical ionisation energy, as is any that lies above that, and the others keep Hartree–Fock's energies, which are often too deep. The rates depend strongly on those levels, so they're rougher than the peak. It's the total over all the ions that a collision gives, but leaves out excitation followed by autoionisation. Orbitals of like energies are listed together. Atoms beyond Ne have that basis uncontracted, and SBKJC core potentials, after Huo and Kim (Chem. Phys. Lett. 319, 576). Ionisation from those cores is left out.", "on_G₀W₀'s_levels": "The same sum, on ωB97X-D3(BJ)'s orbitals in that basis, with their binding energies from PySCF's G₀W₀ (density-fitted, by analytic continuation), and with no level moved. Each estimates a band of the photoelectron spectrum, without spin–orbit coupling, though beyond about 20 eV a real band often breaks up into satellites. Levels that DFT puts deeper than 40 eV only keep DFT's energies, and are marked so. A level's make-up is Löwdin's, in the free atoms' orbitals. Each spin has levels of its own, which only roughly stand for the ion's multiplets.", "dipole_and_polarisability": "ωB97M-V without its VV10 term, in PySCF, with all electrons in x2c-TZVPPall and diffuse functions. The polarisability is the electronic part alone, from the dipole in small static fields."}, "checks_against_measurements": ["On 1 measured peak cross section of a transition metal's compound, BEB on Hartree–Fock's levels is off by 0.30 Å² (2.0%), but that is too few to judge. BEB on G₀W₀'s levels is off by 9.7%.", "The rates, and the cross sections away from the peak, aren't checked.", "On 23 measured first photoelectron bands of transition metals' compounds (mostly closed shells), G₀W₀ is off by a mean of 0.25 eV (2.6%) and at most 0.7 eV, which passes the limit of 5% that was set beforehand. Their deeper levels aren't checked.", "On 16 measured polarisabilities (of hydrides, halides, three metallocenes and OsO4), ωB97M-V is off by a mean of 0.31 Å³ (3.6%), which passes the limit of 6% that was set beforehand, as do its trends. It had no case like this one, so this counts as unchecked."], "doubts": ["Some of these results are doubtful; see the notes after them."], "vertical_ionisation_energy_eV": {"ωB97M-V": 8.84, "PBE0-D3(BJ)": 8.46, "r²SCAN-D4": 8.31, "B2GP-PLYP-D3(BJ)": 8.61, "CCSD(T)": 8.82}, "Hartree–Fock_orbitals_[binding_eV,kinetic_eV,electrons]": [[8.9, 29.2, 1, "moved to the ionisation energy"], [9.5, 31.5, 1], [10.5, 31.4, 1], [11.2, 29.2, 1], [13.5, 42.4, 2], [13.9, 24.8, 6], [16.1, 148.0, 1], [16.9, 165.4, 4], [24.1, 32.9, 4], [60.3, 92.2, 3], [74.6, 94.7, 3], [99.3, 50.4, 1], [111.2, 51.3, 1], [303.9, 435.9, 4]], "BEB_cross_section_Å²": {"10 eV": 0.143, "12 eV": 0.621, "15 eV": 1.7, "20 eV": 4.0, "30 eV": 7.04, "50 eV": 9.38, "70 eV": 9.81, "100 eV": 9.53, "200 eV": 7.65, "500 eV": 4.6, "1000 eV": 2.83}, "its_peak": {"eV": 72, "Å²": 9.81}, "BEB_rate_coefficient_for_Maxwellian_electrons_m³_per_s": {"kT = 2 eV": {"value": 3.2e-16, "with_the_methods'_highest_and_lowest_ionisation_energies": [3.2e-16, 3.8e-16]}, "kT = 3 eV": {"value": 2.4e-15, "with_the_methods'_highest_and_lowest_ionisation_energies": [2.4e-15, 2.6e-15]}, "kT = 5 eV": {"value": 1.5e-14, "with_the_methods'_highest_and_lowest_ionisation_energies": [1.5e-14, 1.5e-14]}, "kT = 10 eV": {"value": 7.2e-14, "with_the_methods'_highest_and_lowest_ionisation_energies": [7.2e-14, 7.4e-14]}}, "on_G₀W₀'s_levels": {"G₀W₀_levels_[binding_eV,kinetic_eV,electrons,make-up]": [[8.9, 31.4, 2, "89% C 2p"], [10.1, 50.3, 1, "41% C 2p, 38% Mn 4s"], [10.7, 34.8, 1, "67% C 2p"], [12.0, 118.0, 2, "55% Mn 3d, 24% C 2p"], [12.9, 126.4, 1, "74% Mn 3d, 21% C 2p"], [13.1, 146.9, 2, "81% Mn 3d"], [13.3, 25.5, 4, "58% C 2p, 38% H 1s"], [13.3, 51.4, 2, "48% C 2p, 32% H 1s"], [13.9, 83.1, 2, "44% Mn 3d, 34% C 2p"], [21.2, 33.6, 4, "52% C 2s, 42% H 1s"], [55.6, 92.3, 3, "100% Mn 3p", "DFT's"], [62.1, 94.3, 3, "100% Mn 3p", "DFT's"], [88.5, 50.3, 1, "98% Mn 3s", "DFT's"], [94.6, 51.0, 1, "99% Mn 3s", "DFT's"], [278.1, 435.6, 4, "99% C 1s", "DFT's"]], "BEB_cross_section_Å²": {"10 eV": 0.207, "12 eV": 0.738, "15 eV": 2.06, "20 eV": 4.43, "30 eV": 7.63, "50 eV": 10.1, "70 eV": 10.6, "100 eV": 10.4, "200 eV": 8.46, "500 eV": 5.14, "1000 eV": 3.17}, "its_peak": {"eV": 75, "Å²": 10.6}, "BEB_rate_coefficient_for_Maxwellian_electrons_m³_per_s": {"kT = 2 eV": 4e-16, "kT = 3 eV": 2.8e-15, "kT = 5 eV": 1.7e-14, "kT = 10 eV": 7.9e-14}, "agreement": "Its first level, at 8.84 eV, is within 1% of ωB97M-V's vertical ionisation energy. Its peak is 8% above that on Hartree–Fock's levels, and its rate at kT = 3 eV is 17% above theirs."}, "in_ωB97M-V": {"dipole_moment_D": 0.02, "mean_polarisability_Å³": 8.85}, "atoms_in_ωB97X-D3(BJ)_Å": "Mn 0.000 0.000 0.000; C 0.505 0.490 1.963; H -0.280 1.074 2.459; H 0.673 -0.398 2.584; H 1.422 1.089 2.020; C -0.518 -0.483 -1.961; H 0.255 -0.188 -2.681; H -0.676 -1.559 -2.098; H -1.444 0.011 -2.279", "notes_on_the_results": {"doubts": ["In ωB97M-V, MnMe2⁺ at the neutral's structure is a mixture of spins (⟨S²⟩ is 7.06, against 6.00 for a pure quintet), and no energy is corrected for that."]}, "run_times": ["ωB97X-D3(BJ) relaxations of a neutral species, with its vibrations, and its single points in four functionals and with spin–orbit coupling, and its ions at that structure, its Hartree–Fock orbitals and its dipole in small fields, in PySCF (9 atoms): 371 s on 4 vCPUs (AMD EPYC).", "ωB97X-D3(BJ) single points of a neutral and its cation, with the neutral's Hartree–Fock orbitals and G0W0 levels, in PySCF (9 atoms): 47 s on 4 vCPUs (AMD EPYC)."]}